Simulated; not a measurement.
{"formula": "Ba2(CN2)ICl", "space_group": "Cm", "property": "spin–orbit splittings at the band edges", "method": {"name": "r²SCAN with spin–orbit coupling", "program": "dft", "known_error": "In our tests on 11 semiconductors with no atom heavier than tellurium, r²SCAN's split-off energies were typically 5% under the measured ones (in Carrier and Wei, arXiv:cond-mat/0403409), while its gaps are usually too narrow, and its spin splittings have had only one test against measurement (Sakano et al., arXiv:1205.3005)."}, "notes": ["The bands, and so the gap, were made self-consistent with spin–orbit coupling, with no atom moved.", "Coordinates of k are in the reciprocal axes of the conventional cell.", "The remaining notes are on the crystal's structure and ground state.", "The gap in r²SCAN+rVV10 is typically 20 to 30% too narrow, by our tests."], "caution": "The crystal's structure or ground state is in some doubt; see the notes after the results.", "structure": {"cell": {"a": 10.032, "b": 4.619, "c": 8.652, "beta": 95.56}, "sites": [["Ba", "2a", 0, 0, 0], ["Ba", "2a", 0.3596, 0, 0.6082], ["C", "2a", 0.6756, 0, 0.8165], ["N", "2a", 0.5617, 0, 0.8588], ["N", "2a", 0.7894, 0, 0.7748], ["I", "2a", 0.3173, 0, 0.1973], ["Cl", "2a", 0.051, 0, 0.5297]], "relaxed_in": "r²SCAN+rVV10", "starting_structure": "a calculated one from the Open Quantum Materials Database"}, "values": {"r²SCAN_gap_without_the_coupling_eV": 4.42, "r²SCAN_gap_with_the_coupling_eV": 4.39, "valence_top_at": "near k = (1, 0.03, −0.5)", "conduction_bottom_at": "Γ", "valence_spin_splitting_meV": 7, "valence_spin_splitting_coefficient_α_eV_Å": 0.09, "conduction_spin_splitting_meV": 0, "conduction_spin_splitting_coefficient_α_eV_Å": "under 0.05"}, "ground_state": {"method": "r²SCAN+rVV10", "program": "dft", "energy_above_hull_meV_per_atom": 45, "magnetic_order": "none"}, "notes_on_the_results": {"notes": ["Without the coupling, neither edge is a threefold level that lies clear of the other bands, so no split-off energy is given.", "Spins at the valence edge: the band's two branches lie 7.0 meV apart. The edge lies 0.038 Å⁻¹ from the zone-boundary point k = (1, 0, −0.5), where time reversal makes them meet, and 2.0 meV higher than the band there. Near that point they part by 2αk, with a linear coefficient α of 0.09 eV Å along [0 1 0], under 0.05 along [1 0 0], and next to nothing at right angles to both. The spins keep mostly to one axis, along [2 0 3]. Their component along it makes up 96% of their squared length, with each direction of k weighted by its splitting squared. But the spin–orbit field that splits the branches keeps less to one axis than the spins do, since they follow it more fully along some axes than along others. The field's share, which is the largest α² over the sum of α² along α's three principal axes, is 89%, and counts as the overall share. Rashba's pattern makes up 61% of the spins' squared length, with the same weights.", "Spins at the conduction edge: the band's two branches lie within 1 meV of each other. Near Γ they have no splitting that is linear in k, or one with a coefficient under 0.05 eV Å. The fit gives about 0.045, which is too small to be resolved here.", "The remaining notes are on the crystal's structure and ground state.", "The crystal's relaxation moved far from the starting structure."]}, "run_times": {"this_property": ["r²SCAN single point, 2 runs (7 atoms): 7 s (48 k-points) and 22 s (200 k-points) on 4 vCPUs (Intel Xeon).", "r²SCAN single point with band energies, 2 runs (7 atoms, 48 k-points): 18 s (bands at 42 k-points) and 34 s (bands at 106 k-points) on 4 vCPUs (Intel Xeon).", "r²SCAN+SOC single point with band energies (7 atoms, 48 k-points, with a search for the band edges over many further k-points): 26 s on 16 vCPUs (Intel Xeon).", "Together these used 12 vCPU-minutes."]}}